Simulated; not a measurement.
{"formula": "AuCr2Se4", "space_group": "Fd-3m", "property": "magnetic moments under pressure", "method": {"name": "r²SCAN, from cells of slightly less and more volume with the shape and atoms relaxed, at 0 K", "program": "dft", "known_error": "In our tests of r²SCAN on three strongly magnetic metals, the net moment's fall with pressure was within 12% of the measured one in two of them, but three times too small in YFe₂, and in 29 crystals whose d ln m/d ln V was 1 or more, another meta-GGA found no magnetic order in half, and typically differed by a factor of two in the rest."}, "notes": ["The values leave out spin–orbit coupling.", "The remaining notes are on the crystal's structure and ground state.", "Without a U, r²SCAN can turn an insulating sulfide or selenide with moments into a metal, as r²SCAN did GaV₄S₈ in our tests, though most such metals had no gap in HSE06 either.", "r²SCAN can give a metal moments that are too large, or that the real one lacks, and can choose the wrong order."], "structure": {"origin_choice": 2, "cell": {"a": 10.631}, "sites": [["Au", "8a", 0.125, 0.125, 0.125], ["Cr", "16d", 0.5, 0.5, 0.5], ["Se", "32e", 0.2627, 0.2627, 0.2627]], "relaxed_in": "r²SCAN", "starting_structure": "a calculated one from the Open Quantum Materials Database"}, "values": {"log_moment_slope_with_log_volume": 0.63, "hydrostatic_bulk_modulus_GPa": 79.7}, "ground_state": {"method": "r²SCAN", "program": "dft", "energy_above_hull_meV_per_atom": 25, "magnetic_order": "ferromagnetic"}, "notes_on_the_results": {"notes": ["With 2% less and more volume (steps of 0.02 in ln V), and the shape and atoms relaxed, in the same magnetic order, the pressure changes by +1.67 and −1.52 GPa, which is a bulk modulus of 79.7 GPa.", "The integral of the spin density's size, which is 1.06 μB per atom, changes by −1.24% when squeezed and by +1.27% when stretched, so d ln m/d ln V is 0.63. The net moment changes by −0.005 and +0.003 μB per formula unit."]}, "run_times": {"this_property": ["r²SCAN relaxation in a fixed cell, 3 runs (14 atoms, 7×7×7 k-mesh, spin-polarised): from 13 s (1 step) to 27 s (3 steps) on 16 vCPUs (AMD EPYC), summing to 62 s."]}}